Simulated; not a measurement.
{"material": "amorphous Nb₀.₇Ba₀.₃O₂.₀₅ on Ge", "family": "amorphous insulators on silicon, germanium and other cubic channels", "design": {"channel": "Ge", "host": "Nb", "guest": "Ba", "share": 0.3, "nitrogen": 0}, "what": "one cell of amorphous Nb₀.₇Ba₀.₃O₂.₀₅", "formula": "Ba10Nb22O65", "method": "Quenched from the melt with the learned potential PET-MAD, which also gave the vibrations, and relaxed with its cell in r²SCAN (our DFT code). The gap with vibrations is from one snapshot, so its difference from the gap at rest is noisy. A gap is at Γ. It passes over one filled level for every 20 anions, and up to as many empty ones that are spread over fewer than ten atoms. Our DFT code is version 0.2.0, and VASP is version 6.6.1, in our patched build r10. PET-MAD gives forces in two ways, as the gradient of its energy and by a quicker direct prediction, which needn't agree with it. This cell was quenched with the gradient, and the glasses in the method's own check against measurements with the direct forces. The optical permittivity is from r²SCAN in VASP.", "check_against_measurements": {"summary": "This method failed its check, against internal photoemission from one group on 12 channels and photoemission from seven groups on silicon. Between channels, a change in the insulator's conduction edge over the channel's valence edge was 0.68 eV off (root mean square), where 0.5 was allowed and predicting no change gives 0.70. A change of insulator was 0.69 eV off for electrons, against 0.64, and 0.87 for holes, against 0.92. Without silica, both were about twice as far off as predicting no change. Against internal photoemission, the conduction edges of insulators other than silica lay 0.5 eV too low on silicon, on average, and 0.5 eV too high on germanium. Barriers for holes were 0.7 eV too high on average, and Al₂O₃'s and HfO₂'s on silicon 0.9 to 2.3 eV too high. Nine of the alloy channels weren't compared, SiGe among them. The channel's gap, which the barrier for electrons subtracts, is unchecked, as are the density, the permittivity and the bonds.", "properties": {}}, "caveats": ["By our own rule, a cell is partly crystallised if its cations' strongest Bragg peak is over half a perfect crystal's. Glassy ones have 0.15 to 0.4 of it, and some lie between.", "The hybrid's gaps of these glasses can miss those of real films by about 2 eV either way. Silica's is 9.9 eV against a measured 8.9 (Afanas'ev and Stesmans, 2000)."], "quench_ps": 14.7, "partly_crystallised": false, "density_g_cm3": 4.482, "optical_permittivity_zz": 3.503, "gap_ev": {"r2scan": 3.662, "hse06": 4.712, "dielectric_dependent_pbe0": 5.803, "dielectric_dependent_pbe0_with_vibrations": 5.452}, "cations": {"Ba": {"anions_around": 6.7, "median_bond_angstrom": 2.747}, "Nb": {"anions_around": 5.545, "median_bond_angstrom": 1.967}}, "largest_force_left_ev_angstrom": 0.053, "structure_from_learned_potential": {"lattice_angstrom": [[11.967, 0.0, 0.0], [0.0, 11.967, 0.0], [0.0, 0.0, 11.967]], "sites_fractional": [["O", 0.7115, 0.948, 0.134], ["O", 0.2261, 0.5967, 0.1042], ["O", 0.1754, 0.9638, 0.588], ["O", 0.573, 0.6822, 0.5543], ["Ba", 0.9299, 0.3531, 0.248], ["O", 0.8246, 0.1247, 0.8249], ["O", 0.3975, 0.1303, 0.5715], ["Ba", 0.1581, 0.9803, 0.8205], ["Nb", 0.1819, 0.7947, 0.5604], ["O", 0.2803, 0.9817, 0.0029], ["O", 0.8829, 0.339, 0.8783], ["Ba", 0.4598, 0.0704, 0.3467], ["O", 0.3752, 0.8112, 0.2], ["O", 0.9434, 0.593, 0.4114], ["O", 0.6498, 0.3214, 0.8514], ["Ba", 0.7288, 0.2173, 0.6529], ["O", 0.8666, 0.7048, 0.6367], ["O", 0.4345, 0.6463, 0.3673], ["Nb", 0.0712, 0.0777, 0.5558], ["O", 0.2511, 0.4825, 0.3646], ["O", 0.835, 0.8212, 0.9382], ["O", 0.3834, 0.456, 0.1994], ["Nb", 0.5087, 0.422, 0.8244], ["O", 0.166, 0.3079, 0.2569], ["Nb", 0.423, 0.0668, 0.7351], ["Nb", 0.4084, 0.286, 0.5598], ["Nb", 0.2263, 0.448, 0.169], ["O", 0.7588, 0.843, 0.496], ["Ba", 0.6565, 0.1625, 0.0318], ["O", 0.5729, 0.4553, 0.3246], ["O", 0.1871, 0.5545, 0.7932], ["O", 0.1198, 0.1746, 0.4349], ["O", 0.4692, 0.0617, 0.1265], ["Ba", 0.1698, 0.1327, 0.1209], ["Nb", 0.1934, 0.3141, 0.4172], ["Nb", 0.2465, 0.8423, 0.267], ["O", 0.2539, 0.3229, 0.5753], ["O", 0.7809, 0.3495, 0.4084], ["Nb", 0.4537, 0.745, 0.4964], ["O", 0.1399, 0.8209, 0.1388], ["O", 0.9582, 0.8858, 0.7434], ["Nb", 0.4316, 0.9761, 0.0083], ["Nb", 0.7626, 0.4433, 0.8428], ["Nb", 0.9367, 0.1913, 0.928], ["Nb", 0.3037, 0.647, 0.7642], ["O", 0.0551, 0.1526, 0.6828], ["O", 0.8962, 0.2024, 0.0745], ["O", 0.2449, 0.9943, 0.2768], ["O", 0.702, 0.698, 0.0761], ["O", 0.0764, 0.516, 0.2277], ["O", 0.0322, 0.8137, 0.5203], ["O", 0.485, 0.0714, 0.8953], ["O", 0.6841, 0.0681, 0.4722], ["O", 0.96, 0.0163, 0.935], ["O", 0.7713, 0.9426, 0.6804], ["Nb", 0.0821, 0.6743, 0.1453], ["Ba", 0.9983, 0.6639, 0.7989], ["O", 0.3691, 0.931, 0.7414], ["O", 0.7746, 0.4493, 0.693], ["Nb", 0.6915, 0.8569, 0.0219], ["O", 0.1806, 0.7701, 0.7166], ["O", 0.0891, 0.1955, 0.9232], ["O", 0.6319, 0.2204, 0.2456], ["O", 0.439, 0.4523, 0.511], ["O", 0.4226, 0.3935, 0.9396], ["O", 0.9254, 0.6937, 0.1873], ["O", 0.301, 0.1467, 0.7809], ["O", 0.1553, 0.6343, 0.5304], ["O", 0.818, 0.4886, 0.1252], ["O", 0.0696, 0.4099, 0.4418], ["O", 0.6167, 0.5276, 0.8729], ["O", 0.8313, 0.5717, 0.9075], ["O", 0.143, 0.703, 0.3108], ["O", 0.2866, 0.8219, 0.4334], ["O", 0.5636, 0.2611, 0.4861], ["O", 0.345, 0.708, 0.8926], ["Ba", 0.7546, 0.5749, 0.5081], ["Nb", 0.6392, 0.3171, 0.3612], ["O", 0.4751, 0.3083, 0.7033], ["O", 0.2057, 0.3615, 0.0494], ["O", 0.5158, 0.8937, 0.4847], ["Nb", 0.652, 0.9557, 0.5599], ["O", 0.527, 0.8432, 0.0073], ["Nb", 0.8472, 0.9562, 0.8433], ["Nb", 0.8435, 0.6228, 0.0671], ["Nb", 0.8861, 0.8482, 0.5913], ["Ba", 0.2153, 0.3381, 0.8224], ["O", 0.3576, 0.2868, 0.3905], ["O", 0.5803, 0.046, 0.6731], ["O", 0.9364, 0.0138, 0.529], ["O", 0.695, 0.9709, 0.9068], ["Ba", 0.4553, 0.6361, 0.0633], ["O", 0.4153, 0.5304, 0.748], ["O", 0.352, 0.7199, 0.6116], ["Nb", 0.089, 0.573, 0.4008], ["Nb", 0.4146, 0.4905, 0.3648], ["O", 0.0106, 0.6336, 0.0103]]}, "structure_after_r2scan": {"lattice_angstrom": [[12.175, -0.001, 0.119], [-0.001, 11.847, -0.221], [0.119, -0.221, 11.453]], "sites_fractional": [["O", 0.6838, 0.9512, 0.1629], ["O", 0.2322, 0.6087, 0.1039], ["O", 0.1642, 0.9852, 0.6053], ["O", 0.581, 0.7537, 0.5962], ["Ba", 0.9426, 0.3463, 0.2417], ["O", 0.8137, 0.1223, 0.8233], ["O", 0.3987, 0.1246, 0.5514], ["Ba", 0.1341, 0.9857, 0.8444], ["Nb", 0.1858, 0.8151, 0.5753], ["O", 0.2609, 0.9629, 0.0088], ["O", 0.8795, 0.3396, 0.8494], ["Ba", 0.5142, 0.033, 0.296], ["O", 0.3736, 0.8239, 0.1776], ["O", 0.9399, 0.5971, 0.4157], ["O", 0.6521, 0.3103, 0.8111], ["Ba", 0.7579, 0.204, 0.6258], ["O", 0.8673, 0.7112, 0.626], ["O", 0.4511, 0.6561, 0.3992], ["Nb", 0.0652, 0.0994, 0.5663], ["O", 0.2534, 0.5004, 0.381], ["O", 0.8328, 0.8264, 0.9513], ["O", 0.3887, 0.4708, 0.2077], ["Nb", 0.513, 0.3894, 0.8447], ["O", 0.1796, 0.3173, 0.2526], ["Nb", 0.4084, 0.025, 0.6962], ["Nb", 0.4118, 0.28, 0.5504], ["Nb", 0.2364, 0.4632, 0.1688], ["O", 0.7697, 0.8425, 0.4765], ["Ba", 0.6367, 0.1643, 0.0049], ["O", 0.5734, 0.4642, 0.3335], ["O", 0.192, 0.5584, 0.8044], ["O", 0.1112, 0.1902, 0.4379], ["O", 0.4571, 0.0398, 0.0754], ["Ba", 0.2663, 0.1609, 0.106], ["Nb", 0.1938, 0.3277, 0.4204], ["Nb", 0.2485, 0.8486, 0.2662], ["O", 0.2549, 0.3165, 0.5772], ["O", 0.7786, 0.3427, 0.3921], ["Nb", 0.4469, 0.7655, 0.5309], ["O", 0.1381, 0.8266, 0.1414], ["O", 0.9522, 0.8886, 0.7465], ["Nb", 0.4023, 0.9118, 0.9957], ["Nb", 0.7622, 0.4463, 0.8279], ["Nb", 0.9273, 0.1991, 0.9269], ["Nb", 0.3141, 0.6448, 0.7955], ["O", 0.0496, 0.1828, 0.7001], ["O", 0.8572, 0.2267, 0.0643], ["O", 0.2501, 0.9987, 0.2837], ["O", 0.7112, 0.6972, 0.0942], ["O", 0.0829, 0.5209, 0.2271], ["O", 0.0374, 0.8389, 0.5215], ["O", 0.4369, 0.9498, 0.8432], ["O", 0.6815, 0.0532, 0.4644], ["O", 0.9438, 0.0275, 0.9426], ["O", 0.7639, 0.9384, 0.679], ["Nb", 0.0831, 0.6789, 0.1439], ["Ba", 0.0042, 0.6565, 0.7796], ["O", 0.3551, 0.889, 0.6256], ["O", 0.7663, 0.4685, 0.6744], ["Nb", 0.6881, 0.8547, 0.0403], ["O", 0.1886, 0.7833, 0.7333], ["O", 0.0778, 0.2088, 0.9497], ["O", 0.6142, 0.2228, 0.2314], ["O", 0.4431, 0.457, 0.5305], ["O", 0.4662, 0.3138, 0.9663], ["O", 0.9307, 0.6996, 0.1921], ["O", 0.3107, 0.1172, 0.7754], ["O", 0.1388, 0.6549, 0.548], ["O", 0.8306, 0.4899, 0.1264], ["O", 0.0725, 0.4213, 0.451], ["O", 0.6208, 0.5018, 0.9019], ["O", 0.8317, 0.5749, 0.8973], ["O", 0.1376, 0.7124, 0.3157], ["O", 0.2864, 0.8129, 0.4367], ["O", 0.5701, 0.2663, 0.4908], ["O", 0.3444, 0.743, 0.9193], ["Ba", 0.7372, 0.6022, 0.4907], ["Nb", 0.6357, 0.3213, 0.3541], ["O", 0.442, 0.3154, 0.7113], ["O", 0.2373, 0.378, 0.0368], ["O", 0.5156, 0.8989, 0.4607], ["Nb", 0.649, 0.936, 0.5504], ["O", 0.5412, 0.8144, 0.0134], ["Nb", 0.8348, 0.9565, 0.8475], ["Nb", 0.8502, 0.6244, 0.0673], ["Nb", 0.8896, 0.8542, 0.5845], ["Ba", 0.2074, 0.3297, 0.8085], ["O", 0.3639, 0.3093, 0.3861], ["O", 0.5647, 0.0327, 0.6703], ["O", 0.9285, 0.0426, 0.5433], ["O", 0.6857, 0.9659, 0.9171], ["Ba", 0.4827, 0.6176, 0.0631], ["O", 0.412, 0.5247, 0.8378], ["O", 0.3644, 0.6741, 0.6372], ["Nb", 0.0844, 0.5867, 0.4083], ["Nb", 0.4143, 0.5002, 0.3837], ["O", 0.0139, 0.632, 0.0031]]}, "run_times": ["r²SCAN and HSE06 on the channel's crystal in our DFT code (8 atoms): 44 s on 16 vCPUs (Intel Xeon).", "melt and quench of the insulator on the channel with PET-MAD, 10 runs (226 atoms): 561 to 2,130 s each on 16 vCPUs (AMD EPYC, Intel Xeon).", "r²SCAN relaxation of the stack in our DFT code, 10 runs (226 atoms): 341 to 716 s each on 16 vCPUs (AMD EPYC, Intel Xeon).", "melt, quench and vibrations of the glass with PET-MAD, on its energy's gradient, 6 runs (97 atoms): 2,370 to 2,499 s each on 4 vCPUs (AMD EPYC).", "r²SCAN relaxation of the glass in our DFT code, 6 runs (97 atoms): 139 to 455 s each on 16 vCPUs (AMD EPYC).", "levels of the glass in our DFT code, once with HSE06 and twice with dielectric-dependent PBE0, 6 runs (97 atoms): 249 to 489 s each on 16 vCPUs (AMD EPYC)."]}